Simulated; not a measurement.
{"formula": "C30H34O8", "space_group": "P-1", "property": "electric field gradients and quadrupole couplings", "method": {"name": "r²SCAN+rVV10", "program": "dft", "known_error": "In our tests on 74 crystals, 83 quadrupole couplings of various elements lay typically 10% from the measured ones, and within 25% four times in five, though small ones can be far off."}, "notes": ["The gradients are for atoms at rest. Vzz is the tensor's principal value of largest size. A coupling is the size of eQVzz/h, for the isotope's tabulated quadrupole moment Q (Stone, IAEA, INDC(NDS)-0833, 2021). A site's number counts its element's sites in the structure's order.", "Our tests had no ²H. Where water or a CH₃, NH₃ or NH₄ group turns, a measured coupling is an average, and can be far smaller."], "caution": "The crystal's structure or ground state is in some doubt; see the notes after the results.", "structure": {"cell": {"a": 7.756, "b": 8.935, "c": 9.52, "alpha": 100.38, "beta": 107.19, "gamma": 94.4}, "sites": [["C", "2i", 0.0132, 0.0096, 0.1507], ["C", "2i", 0.0625, 0.8742, 0.9214], ["C", "2i", 0.0732, 0.8887, 0.0732], ["C", "2i", 0.0953, 0.9045, 0.3681], ["C", "2i", 0.1196, 0.7461, 0.8379], ["C", "2i", 0.18, 0.6226, 0.8928], ["C", "2i", 0.2241, 0.553, 0.4492], ["C", "2i", 0.2417, 0.4896, 0.822], ["C", "2i", 0.2542, 0.4626, 0.6739], ["C", "2i", 0.3013, 0.3765, 0.9062], ["C", "2i", 0.3161, 0.3323, 0.6134], ["C", "2i", 0.3573, 0.2963, 0.1384], ["C", "2i", 0.3659, 0.2458, 0.8476], ["C", "2i", 0.372, 0.225, 0.701], ["C", "2i", 0.4621, 0.9772, 0.7064], ["H", "2i", 0.0066, 0.7961, 0.3101], ["H", "2i", 0.0946, 0.9328, 0.4838], ["H", "2i", 0.1094, 0.7522, 0.7237], ["H", "2i", 0.13, 0.8012, 0.1303], ["H", "2i", 0.1378, 0.4502, 0.3737], ["H", "2i", 0.1846, 0.6191, 1.0071], ["H", "2i", 0.1801, 0.6533, 0.4072], ["H", "2i", 0.2351, 0.8948, 0.3681], ["H", "2i", 0.2771, 0.1831, 0.0891], ["H", "2i", 0.3388, 0.34, 0.2465], ["H", "2i", 0.318, 0.3086, 0.4986], ["H", "2i", 0.3665, 0.5481, 0.4551], ["H", "2i", 0.3387, 0.9336, 0.7279], ["H", "2i", 0.4103, 0.1628, 0.915], ["H", "2i", 0.4254, -0.0111, 0.1879], ["H", "2i", 0.5015, 0.2897, 0.1535], ["H", "2i", 0.4985, 0.8892, 0.6293], ["O", "2i", 0.0274, 0.0257, 0.2993], ["O", "2i", 0.2043, 0.5727, 0.5951], ["O", "2i", 0.2925, 0.4035, 0.0481], ["O", "2i", 0.4315, 0.1023, 0.6324]], "relaxed_in": "r²SCAN+rVV10", "starting_structure": "a measured one from the Crystallography Open Database"}, "values": {"sites": {"C1": {"Vzz_1e21_V_per_m2": -3.22, "asymmetry": 0.42}, "C2": {"Vzz_1e21_V_per_m2": 2.03, "asymmetry": 0.14}, "C3": {"Vzz_1e21_V_per_m2": 1.62, "asymmetry": 0.1}, "C4": {"Vzz_1e21_V_per_m2": 4.43, "asymmetry": 0.09}, "C5": {"Vzz_1e21_V_per_m2": 2.37, "asymmetry": 0.52}, "C6": {"Vzz_1e21_V_per_m2": 2.7, "asymmetry": 0.5}, "C7": {"Vzz_1e21_V_per_m2": 4.54, "asymmetry": 0.09}, "C8": {"Vzz_1e21_V_per_m2": 0.52, "asymmetry": 0.21}, "C9": {"Vzz_1e21_V_per_m2": -3.36, "asymmetry": 0.18}, "C10": {"Vzz_1e21_V_per_m2": -3.39, "asymmetry": 0.05}, "C11": {"Vzz_1e21_V_per_m2": 0.56, "asymmetry": 0.32}, "C12": {"Vzz_1e21_V_per_m2": 4.55, "asymmetry": 0.05}, "C13": {"Vzz_1e21_V_per_m2": 0.56, "asymmetry": 0.46}, "C14": {"Vzz_1e21_V_per_m2": -3.62, "asymmetry": 0.07}, "C15": {"Vzz_1e21_V_per_m2": 4.51, "asymmetry": 0.03}, "H1": {"Vzz_1e21_V_per_m2": 2.64, "asymmetry": 0.09, "isotope": "2H", "quadrupole_coupling_size_MHz": 0.183, "highest_NQR_line_MHz": 0.141}, "H2": {"Vzz_1e21_V_per_m2": 2.77, "asymmetry": 0.1, "isotope": "2H", "quadrupole_coupling_size_MHz": 0.191, "highest_NQR_line_MHz": 0.149}, "H3": {"Vzz_1e21_V_per_m2": 2.9, "asymmetry": 0.05, "isotope": "2H", "quadrupole_coupling_size_MHz": 0.2, "highest_NQR_line_MHz": 0.153}, "H4": {"Vzz_1e21_V_per_m2": 2.95, "asymmetry": 0.1, "isotope": "2H", "quadrupole_coupling_size_MHz": 0.204, "highest_NQR_line_MHz": 0.158}, "H5": {"Vzz_1e21_V_per_m2": 2.65, "asymmetry": 0.07, "isotope": "2H", "quadrupole_coupling_size_MHz": 0.183, "highest_NQR_line_MHz": 0.141}, "H6": {"Vzz_1e21_V_per_m2": 2.85, "asymmetry": 0.08, "isotope": "2H", "quadrupole_coupling_size_MHz": 0.197, "highest_NQR_line_MHz": 0.152}, "H7": {"Vzz_1e21_V_per_m2": 2.87, "asymmetry": 0.09, "isotope": "2H", "quadrupole_coupling_size_MHz": 0.198, "highest_NQR_line_MHz": 0.153}, "H8": {"Vzz_1e21_V_per_m2": 2.64, "asymmetry": 0.09, "isotope": "2H", "quadrupole_coupling_size_MHz": 0.183, "highest_NQR_line_MHz": 0.141}, "H9": {"Vzz_1e21_V_per_m2": 2.69, "asymmetry": 0.08, "isotope": "2H", "quadrupole_coupling_size_MHz": 0.186, "highest_NQR_line_MHz": 0.143}, "H10": {"Vzz_1e21_V_per_m2": 2.83, "asymmetry": 0.1, "isotope": "2H", "quadrupole_coupling_size_MHz": 0.196, "highest_NQR_line_MHz": 0.152}, "H11": {"Vzz_1e21_V_per_m2": 3.0, "asymmetry": 0.11, "isotope": "2H", "quadrupole_coupling_size_MHz": 0.207, "highest_NQR_line_MHz": 0.161}, "H12": {"Vzz_1e21_V_per_m2": 2.69, "asymmetry": 0.08, "isotope": "2H", "quadrupole_coupling_size_MHz": 0.186, "highest_NQR_line_MHz": 0.143}, "H13": {"Vzz_1e21_V_per_m2": 2.65, "asymmetry": 0.08, "isotope": "2H", "quadrupole_coupling_size_MHz": 0.183, "highest_NQR_line_MHz": 0.141}, "H14": {"Vzz_1e21_V_per_m2": 3.0, "asymmetry": 0.13, "isotope": "2H", "quadrupole_coupling_size_MHz": 0.207, "highest_NQR_line_MHz": 0.162}, "H15": {"Vzz_1e21_V_per_m2": 2.66, "asymmetry": 0.09, "isotope": "2H", "quadrupole_coupling_size_MHz": 0.184, "highest_NQR_line_MHz": 0.142}, "H16": {"Vzz_1e21_V_per_m2": 2.66, "asymmetry": 0.08, "isotope": "2H", "quadrupole_coupling_size_MHz": 0.184, "highest_NQR_line_MHz": 0.141}, "H17": {"Vzz_1e21_V_per_m2": 2.77, "asymmetry": 0.09, "isotope": "2H", "quadrupole_coupling_size_MHz": 0.191, "highest_NQR_line_MHz": 0.148}, "O1": {"Vzz_1e21_V_per_m2": 17.4, "asymmetry": 0.74, "Vzz_axis": "at 32° to its shortest bond (to C)", "isotope": "17O", "quadrupole_coupling_size_MHz": 10.8, "highest_NQR_line_MHz": 2.98}, "O2": {"Vzz_1e21_V_per_m2": 17.4, "asymmetry": 0.6, "Vzz_axis": "at 32° to its shortest bond (to C)", "isotope": "17O", "quadrupole_coupling_size_MHz": 10.7, "highest_NQR_line_MHz": 3.04}, "O3": {"Vzz_1e21_V_per_m2": 17.5, "asymmetry": 0.62, "Vzz_axis": "at 31° to its shortest bond (to C)", "isotope": "17O", "quadrupole_coupling_size_MHz": 10.9, "highest_NQR_line_MHz": 3.06}, "O4": {"Vzz_1e21_V_per_m2": 17.3, "asymmetry": 0.71, "Vzz_axis": "at 31° to its shortest bond (to C)", "isotope": "17O", "quadrupole_coupling_size_MHz": 10.7, "highest_NQR_line_MHz": 2.97}}}, "ground_state": {"method": "r²SCAN+rVV10", "program": "dft", "energy_above_hull_meV_per_atom": 232, "magnetic_order": "none"}, "notes_on_the_results": {"notes": ["By Löwdin's projections, O1's p orbital along the axis of Vzz holds 1.25 electrons, and the two across it 1.73 each on average; O2's p orbital along the axis of Vzz holds 1.25 electrons, and the two across it 1.72 each on average; O3's p orbital along the axis of Vzz holds 1.25 electrons, and the two across it 1.72 each on average. These counts move charge from anions to cations, so they compare only between sites with like neighbours, and to about 0.03 electron. In our tests such counts followed large changes of a gradient, but not always those of about 10%.", "The remaining notes are on the crystal's structure and ground state.", "Its volume ends 9% smaller than in the measured structure from which it began. The calculation leaves out thermal and zero-point expansion.", "In our tests on crystals of molecules, so narrow a gap in r²SCAN+rVV10 was typically 25 to 40% narrower than HSE06's, which may itself be too narrow."]}, "run_times": {"this_property": ["r²SCAN+rVV10 single point with electric field gradients (72 atoms, 75 k-points): 41 s on 16 vCPUs (Intel Xeon).", "r²SCAN+rVV10 single point (72 atoms, 75 k-points): 56 s on 16 vCPUs (Intel Xeon).", "Together these used 26 vCPU-minutes."]}}